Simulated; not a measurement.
{"title": "Co-reactant's ligand exchange, on α-cristobalite SiO₂(101) with 4.9 single silanols per nm²: first WCl₆ binds at O–H and loses Cl as HCl; and in this step NH₃ replaces the grafted group's Cl with NH₂, releasing HCl", "sort": "co-reactant's ligand exchange", "process": "Steps of this sort occur in a co-reactant's half-cycle of atomic layer deposition. These molecules and this surface are one of many combinations that were calculated for comparison, and need not be a working process.", "equation": "O–WCl₅* + NH₃ → O–WCl₄(NH₂)* + HCl", "notation": "A star marks what is bound to the surface. The atoms before a grafted atom count the surface's hydrogens that its ligands have taken, and it may be bonded to more.", "surface": "α-cristobalite SiO₂(101) with 4.9 single silanols per nm², carrying the product of O–H* + WCl₆ → O–WCl₅* + HCl. Its W atom is bonded to one O of the face's own", "molecules": ["WCl₆, tungsten hexachloride", "NH₃, ammonia", "HCl, hydrogen chloride"], "series": [{"series": "on α-cristobalite SiO₂(101) with 4.9 single silanols per nm²: first WL₆ binds at O–H and loses L as HL; and in this step NH₃ replaces the grafted group's L with NH₂, releasing HL", "what_changes": "the ligand L", "here": "Cl"}, {"series": "on α-cristobalite SiO₂(101) with 4.9 single silanols per nm²: first a precursor of W binds at O–H and loses Cl as HCl; and in this step NH₃ replaces the grafted group's Cl with NH₂, releasing HCl", "what_changes": "the rest of the precursor", "here": "WCl₆"}, {"series": "on α-cristobalite SiO₂(101) with 4.9 single silanols per nm²: first WCl₆ binds at O–H and loses Cl as HCl; and in this step HY replaces the grafted group's Cl with Y, releasing HCl", "what_changes": "the molecule HY", "here": "NH₃"}], "method": {"slab": "The slab was cut from the bulk crystal, with two sheets of tetrahedra. Its lowest layers are held at the bulk's places, and their cut bonds are capped with H. Its top was annealed with the learned potential PET-MAD-S 1.6, and r²SCAN+rVV10 then chose among several forms. The cell has r²SCAN+rVV10's own lattice constants. For this record DFT relaxed all but the 40 held atoms of the slab's 117 (WSi₃₂H₁₅O₆₄Cl₅), in a periodic cell of 12.86 by 12.86 Å at 99° (1.63 nm²) that is 27.5 Å high. Any DFT that went into making the slab beforehand, as for its lattice constants, was done in our DFT code, another plane-wave PAW code.", "dft": "Plane-wave PAW DFT in VASP 6.6.1, with a cutoff of 500 eV, the Γ point alone, Gaussian smearing of 0.01 eV and a dipole correction. Each gas is one molecule in a box, at the same cutoff. The PAW datasets are VASP's Cl_h, H_GW, N_GW_new, O_GW_new, Si and W_sv_GW, whose projectors are applied in real space on slabs. Structures were converged on r²SCAN+rVV10's own forces, to 0.03 eV/Å unless a doubt says otherwise, by our optimiser, in which a learned potential only chooses the next point. Each energy is then a single point from a fresh start, with its total moment held at a whole number. Where a closed shell on a slab had orbitals that polarise easily, or a narrow gap, a start with opposed moments was tried too, and a triplet if that won, if the gap was narrow or, in r²SCAN+rVV10, if one atom had filled and empty levels close together. A molecule with a small gap was tried at other total moments. Other methods began from r²SCAN+rVV10's moments, and on a slab kept an open shell's total. The lowest state is given, and that search can miss a lower one. The values in HSE06-D3(BJ), rev-vdW-DF2 and RPBE are such single points on r²SCAN+rVV10's structures, and not those methods' own minima or saddles. RPBE has no dispersion term, so can put a state that dispersion binds, as it does a large adsorbed molecule, far too high. Short launches in RPBE start each run, seed its spins, and print the charges of r²SCAN+rVV10's orbitals, which they then hold still. Their energies and forces, of which VASP can warn, aren't used.", "search": "Paths were searched with the potential PET-MAD (PET-MAD-S 1.6, learned from r²SCAN without spin), with D3(BJ) added. From 10 choices of reacting atoms it relaxed 210 poses with the bonds half made, tried to climb from 34 of them to saddles, and drove the bonds from 20 other starts, and found 15 paths, repeats included. The choices were of these sorts: at the grafted W, with the molecule's hydrogen going straight to the Cl; at the grafted W, with the molecule's proton passed on by an OH bonded to one Si. A second learned potential made 163 further searches for saddles and relaxed 200 poses of the adsorbed gas. 9 of the lowest paths were then tried in DFT. The record gives one that runs downhill from the gas if there is one, and otherwise the lowest, preferring those without side reactions. Each saddle has a negative curvature in DFT, and was followed down on both sides. A lower path, or another reaction altogether, may exist. Any barrier between the gas and the path's start wasn't searched for in DFT.", "clusters": "A value “on a cluster” is the slab's in HSE06-D3(BJ), plus the named method's less HSE06-D3(BJ)'s on H8Cl5NO2SiW, which is cut from each structure around the reacting atoms, with H on its 4 cut bonds. A gas is its own cluster. Those runs are PySCF's, all-electron and scalar-relativistic (X2C), with density fitting and no counterpoise correction. The functionals are in x2c-TZVPPall with added diffuse functions, and the VV10 and rVV10 terms are evaluated on densities that were converged without them. Whatever the cluster leaves out, such as most of a molecule's binding by dispersion, stays the hybrid's. As a test of the cut, the change from r²SCAN+rVV10 to HSE06-D3(BJ) in the barrier differs by 0.01 eV between cluster and slab, or 1% of that value. In six other cases, ωB97M-V's values on a cluster lay a mean 0.07 eV (6%) from its values on the whole slab in our DFT code, mostly binding more, and 0.19 eV (25%) for one adsorption.", "zero_point_terms": "They are harmonic, from the vibrations of 14 atoms at and around the reacting bonds, with all the others held. Each is for r²SCAN+rVV10's own states, and needn't suit a method whose value is between others. DFT's are from central differences of 0.03 Å, which soften the turning of an X–H, so that a free H₂'s or HF's reads up to about 200i cm⁻¹. "}, "known_errors": ["This sort of step missed our check against measurements. Against 4 measured apparent activation energies, of silanes with silica's OH and of water with Al–CH₃, with zero-point terms added, r²SCAN+rVV10 was off by 0.27 eV on average (31% of their mean size), and too low in 2. On the same structures the error was 0.26 eV (30%) in HSE06-D3(BJ), 0.28 eV (33%) in rev-vdW-DF2, 0.48 eV (56%) in RPBE. Of 5 differences over 0.3 eV between those cases, r²SCAN+rVV10 had the right sign in 3, and was off by 0.45 eV (55%) on average. One reference was measured in supercritical CO₂, and one is our slope through two measured rates. No barrier of a metal precursor, or on a nitride, was checked. As a rough test of energies, one molecule's ligand exchanges in r²SCAN+rVV10 released this share of a whole cycle's measured heat, which includes the film's condensation: 72% for Al₂O₃. These checks, and any counts of repeated searches, are from calculations in our DFT code, another code. On our DFT code's structures for 81 cases, VASP's barriers and energies differed from that code's by a mean 0.016 eV in r²SCAN+rVV10 (1.4% of their mean size), by 0.009 eV or less in HSE06-D3(BJ) and RPBE (under 1%), and by 0.031 eV in rev-vdW-DF2 (3%). In the 38 quickest of 64 cases that were repeated whole, r²SCAN+rVV10's values differed by a median 0.013 eV (1%). But three of those searches ended with another path or site, and had values up to fourfold, or 1.5 eV, apart.", "In 97 random steps of this kind, searched with one potential, a second search with twice the tries found a path more than 0.1 eV lower, or one with no barrier, in 16, where barriers averaged 0.9 eV. Three slower ones hadn't ended, and neither search can find a mechanism that wasn't among its routes.", "In our DFT code, a finer k-mesh moved barriers and reaction energies by under 0.01 eV on average (under 1%), and by 0.17 eV at most.", "Energies are electronic ones, extrapolated to no smearing, with no zero-point, thermal or entropy terms and no spin–orbit coupling. They hold for this slab and coverage, and the slab's size wasn't varied for this case."], "reacting_bonds": {"site_and_mechanism": "at the grafted W, with the molecule's proton passed on by an OH bonded to one Si", "bonds_to_form": ["W112–N118", "H119–O105", "H102–Cl116"], "bonds_to_break": ["N118–H119", "O105–H102"], "bonds_free_to_break_or_stay": ["W112–Cl116"]}, "outcome": "Two saddles were found on the path.", "values": [{"quantity": "barrier", "definition": "The energy of saddle 1 less that of the path's start. It's the path's largest rise from a minimum to a later saddle. In RPBE and ωB97M-V on a cluster, another of the path's saddles or minima gives a larger value, which is the one given.", "eV": {"r²SCAN+rVV10": 1.1, "HSE06-D3(BJ)": 1.09, "rev-vdW-DF2": 1.09, "RPBE": 1.2, "ωB97M-V on a cluster": 1.22}, "agreement": "The slab's 3 methods with dispersion span 0.01 eV, or 1% of r²SCAN+rVV10's value.", "zero_point_term_to_add_eV": {"r²SCAN+rVV10": 0.0}}, {"quantity": "saddle's energy from the gas", "definition": "The energy of saddle 1 less that of the reactants apart. It's negative where the saddle lies below the gas's level. In RPBE and ωB97M-V on a cluster, another of the path's saddles or minima gives a larger value, which is the one given.", "eV": {"r²SCAN+rVV10": 0.4, "HSE06-D3(BJ)": 0.42, "rev-vdW-DF2": 0.4, "RPBE": 0.83, "ωB97M-V on a cluster": 0.61}, "agreement": "The slab's 3 methods with dispersion agree on the sign, and span 0.02 eV, or 5% of r²SCAN+rVV10's value. RPBE, without dispersion, has the same sign as r²SCAN+rVV10.", "zero_point_term_to_add_eV": {"r²SCAN+rVV10": 0.07}}, {"quantity": "reverse barrier", "definition": "The energy of saddle 1 less that of the path's end. It's the largest such rise on the way back from the path's end. In RPBE and ωB97M-V on a cluster, another of the path's saddles or minima gives a larger value, which is the one given.", "eV": {"r²SCAN+rVV10": 0.77, "HSE06-D3(BJ)": 0.81, "rev-vdW-DF2": 0.7, "RPBE": 0.75, "ωB97M-V on a cluster": 1.11}, "agreement": "The slab's 3 methods with dispersion span 0.11 eV, or 14% of r²SCAN+rVV10's value.", "zero_point_term_to_add_eV": {"r²SCAN+rVV10": 0.1}}, {"quantity": "adsorption energy", "definition": "The energy of the path's start less that of the reactants apart. It's negative where the gas binds, before it reacts. Only places near the reacting sites were searched.", "eV": {"r²SCAN+rVV10": -0.7, "HSE06-D3(BJ)": -0.67, "rev-vdW-DF2": -0.69, "RPBE": -0.37, "ωB97M-V on a cluster": -0.61}, "agreement": "The slab's 3 methods with dispersion agree on the sign, and span 0.03 eV, or 4% of r²SCAN+rVV10's value. RPBE, without dispersion, has the same sign as r²SCAN+rVV10.", "zero_point_term_to_add_eV": {"r²SCAN+rVV10": 0.08}}, {"quantity": "reaction energy", "definition": "The energy of the products apart less that of the reactants apart. It's negative where the step releases energy. The surface after was relaxed from this path's end, and may not be in its lowest form.", "eV": {"r²SCAN+rVV10": -0.1, "HSE06-D3(BJ)": -0.13, "rev-vdW-DF2": -0.07, "RPBE": -0.05, "ωB97M-V on a cluster": -0.25}, "agreement": "The slab's 3 methods with dispersion agree on the sign, and span 0.06 eV. RPBE, without dispersion, has the same sign as r²SCAN+rVV10.", "zero_point_term_to_add_eV": {"r²SCAN+rVV10": -0.06}}, {"quantity": "reaction energy before anything leaves", "definition": "The energy of the path's end less that of the reactants apart.", "eV": {"r²SCAN+rVV10": -0.37, "HSE06-D3(BJ)": -0.4, "rev-vdW-DF2": -0.3, "RPBE": 0.08, "ωB97M-V on a cluster": -0.5}, "agreement": "The slab's 3 methods with dispersion agree on the sign, and span 0.10 eV, or 27% of r²SCAN+rVV10's value. RPBE, without dispersion, has the opposite sign to r²SCAN+rVV10.", "zero_point_term_to_add_eV": {"r²SCAN+rVV10": -0.02}}, {"quantity": "desorption energy of what leaves", "definition": "The energy of the products apart less that of the path's end. It includes the surface's relaxation afterwards, and no barrier to it was searched for.", "eV": {"r²SCAN+rVV10": 0.27, "HSE06-D3(BJ)": 0.26, "rev-vdW-DF2": 0.23, "RPBE": -0.12, "ωB97M-V on a cluster": 0.25}, "agreement": "The slab's 3 methods with dispersion agree on the sign, and span 0.04 eV, or 15% of r²SCAN+rVV10's value. RPBE, without dispersion, has the opposite sign to r²SCAN+rVV10.", "zero_point_term_to_add_eV": {"r²SCAN+rVV10": -0.04}}], "rate_constants": {"about": "log₁₀ of rates in s⁻¹ over one saddle at one site, by harmonic transition-state theory. Each takes its method's energies, and r²SCAN+rVV10's quantum vibrations of the atoms that the zero-point terms cover, with those under 50 cm⁻¹ raised to that. The spread is that of the methods with dispersion. It isn't the whole error, since tunnelling, other paths, anharmonic motion and the other atoms' entropy are left out. None is given where a barrier is too low for the theory, or from a molecule that the method binds by under 3kT. They haven't been checked against measurements, and aren't rates of growth or etching.", "tables": [{"of": "From the gas over saddle 1. It's for a free site and an ideal gas at 1 Torr, and holds while adsorbed molecules mostly desorb again. None is given where they would mostly fill the site. In RPBE and ωB97M-V on a cluster another saddle or minimum gives a larger rise, so there the step is probably slower.", "rates": [{"celsius": 100, "log10_per_second": {"r²SCAN+rVV10": -3.7, "HSE06-D3(BJ)": -4.0, "rev-vdW-DF2": -3.7, "RPBE": -9.1, "ωB97M-V on a cluster": -3.1}, "spread_in_decades": 0.9}, {"celsius": 200, "log10_per_second": {"r²SCAN+rVV10": -2.4, "HSE06-D3(BJ)": -2.6, "rev-vdW-DF2": -2.3, "RPBE": -6.6, "ωB97M-V on a cluster": -1.9}, "spread_in_decades": 0.7}, {"celsius": 300, "log10_per_second": {"r²SCAN+rVV10": -1.4, "HSE06-D3(BJ)": -1.6, "rev-vdW-DF2": -1.4, "RPBE": -4.9, "ωB97M-V on a cluster": -1.1}, "spread_in_decades": 0.5}, {"celsius": 400, "log10_per_second": {"r²SCAN+rVV10": -0.8, "HSE06-D3(BJ)": -0.9, "rev-vdW-DF2": -0.8, "RPBE": -3.7, "ωB97M-V on a cluster": -0.5}, "spread_in_decades": 0.4}]}, {"of": "From the path's start over saddle 1. The molecule can desorb instead, so this doesn't rank gases by how readily they react. In RPBE and ωB97M-V on a cluster another saddle or minimum gives a larger rise, so there the step is probably slower.", "rates": [{"celsius": 100, "log10_per_second": {"r²SCAN+rVV10": -2.6, "HSE06-D3(BJ)": -2.5, "rev-vdW-DF2": -2.4, "RPBE": -3.4, "ωB97M-V on a cluster": -0.7}, "spread_in_decades": 1.9}, {"celsius": 200, "log10_per_second": {"r²SCAN+rVV10": 0.5, "HSE06-D3(BJ)": 0.7, "rev-vdW-DF2": 0.7, "RPBE": -0.1, "ωB97M-V on a cluster": 2.1}, "spread_in_decades": 1.6}, {"celsius": 300, "log10_per_second": {"r²SCAN+rVV10": 2.6, "HSE06-D3(BJ)": 2.7, "rev-vdW-DF2": 2.8, "RPBE": 2.1, "ωB97M-V on a cluster": 3.9}, "spread_in_decades": 1.3}, {"celsius": 400, "log10_per_second": {"r²SCAN+rVV10": 4.1, "HSE06-D3(BJ)": 4.2, "rev-vdW-DF2": 4.2, "RPBE": 3.7, "ωB97M-V on a cluster": 5.2}, "spread_in_decades": 1.1}]}, {"of": "Backwards from the path's end over saddle 1. The molecule can desorb instead, so this doesn't rank gases by how readily they react. In RPBE and ωB97M-V on a cluster another saddle or minimum gives a larger rise, so there the step is probably slower.", "rates": [{"celsius": 100, "log10_per_second": {"r²SCAN+rVV10": 0.5, "HSE06-D3(BJ)": -0.1, "rev-vdW-DF2": 1.4, "RPBE": null, "ωB97M-V on a cluster": -0.7}, "spread_in_decades": 2.1}, {"celsius": 200, "log10_per_second": {"r²SCAN+rVV10": 3.0, "HSE06-D3(BJ)": 2.5, "rev-vdW-DF2": 3.7, "RPBE": null, "ωB97M-V on a cluster": 2.1}, "spread_in_decades": 1.6}, {"celsius": 300, "log10_per_second": {"r²SCAN+rVV10": 4.6, "HSE06-D3(BJ)": 4.2, "rev-vdW-DF2": 5.2, "RPBE": null, "ωB97M-V on a cluster": 3.8}, "spread_in_decades": 1.4}, {"celsius": 400, "log10_per_second": {"r²SCAN+rVV10": 5.7, "HSE06-D3(BJ)": 5.4, "rev-vdW-DF2": 6.2, "RPBE": null, "ωB97M-V on a cluster": 5.1}, "spread_in_decades": 1.1}]}]}, "notes": ["Where two minima follow each other on the path, the saddle between them wasn't located. They can differ in conformation or in bonding.", "A separate search over sites and conformers found no product of this equation alone that lies more than 0.05 eV below this path's.", "HSE06-D3(BJ)'s exact exchange is on VASP's coarser grid (PRECFOCK = Fast). "], "states": {"about": "All of these are r²SCAN+rVV10's, unless a key names another method. An atom's number is its place in the cell, and a bonded neighbour is any atom within about 1.3 times the sum of the covalent radii, which at a saddle can be a mere contact. Energies count from the surface before the step, with any arriving gas far away. An imaginary wavenumber is from DFT's curvature along a direction that the optimiser's model gave, so its size is roughly a lower limit. Stiff vibrations are the harmonic ones above 1300 cm⁻¹, of the atoms around the reacting bonds alone. A slab's gap and edges are those of the whole thin slab at its k-points, surface states and underside included, so they aren't the material's own. Where a molecule has no bound empty level, its LUMO is a state of its box. The dipole is the whole cell's, and is positive where its positive end is on top. Bader's charges are from VASP's smooth valence density, in basins that critic2 found, and in tests lay up to 0.23 e from those of our DFT code (about 6% of Si's, and 10% of H's). ", "in_order": [{"state": "the surface before the step", "is": "a minimum", "lengths_Å": {"H102–Cl116": 2.41, "O105–H102": 0.97, "W112–Cl116": 2.38}, "stiff_vibrations_per_cm": [3721], "bonded_neighbours_Å": {"H102": "O105 0.97", "O105": "H102 0.97, Si81 1.62", "W112": "O98 1.85, Cl115 2.27, Cl117 2.29, Cl113 2.29, Cl114 2.30, Cl116 2.38", "Cl116": "W112 2.38"}, "bader_charges_e": {"H102": 0.66, "O105": -1.46, "W112": 2.63, "Cl116": -0.53}, "gap_eV": {"r²SCAN+rVV10": 2.19, "HSE06-D3(BJ)": 3.14}, "band_edges_from_the_vacuum_eV": {"r²SCAN+rVV10": {"highest_filled": -8.19, "lowest_empty": -6.0}, "HSE06-D3(BJ)": {"highest_filled": -8.95, "lowest_empty": -5.81}}, "dipole_e_Å": -0.17}, {"state": "the arriving gas", "is": "a molecule of NH₃", "lengths_Å": {"N118–H119": 1.01}, "stiff_vibrations_per_cm": [1663, 1665, 3449, 3570, 3574], "bonded_neighbours_Å": {"N118": "H120 1.01, H119 1.01, H121 1.01", "H119": "N118 1.01"}, "bader_charges_e": {"N118": -1.23, "H119": 0.41}, "homo_lumo_gap_eV": {"r²SCAN+rVV10": 6.21, "HSE06-D3(BJ)": 6.75}}, {"state": "the path's start", "is": "a minimum", "energy_eV": -0.7, "lengths_Å": {"W112–N118": 5.74, "H119–O105": 3.16, "H102–Cl116": 3.88, "N118–H119": 1.02, "O105–H102": 1.03, "W112–Cl116": 2.32}, "stiff_vibrations_per_cm": [1653, 1663, 2601, 3419, 3526, 3561], "bonded_neighbours_Å": {"H102": "O105 1.03", "O105": "H102 1.03, Si81 1.60", "W112": "O98 1.85, Cl115 2.29, Cl114 2.30, Cl113 2.30, Cl117 2.30, Cl116 2.32", "Cl116": "W112 2.32", "N118": "H121 1.01, H120 1.02, H119 1.02", "H119": "N118 1.02"}, "bader_charges_e": {"H102": 0.66, "O105": -1.51, "W112": 2.63, "Cl116": -0.45, "N118": -1.28, "H119": 0.48, "sum over the atoms from the gas": 0.09}, "gap_eV": {"r²SCAN+rVV10": 1.93, "HSE06-D3(BJ)": 2.92}, "dipole_e_Å": 0.01}, {"state": "saddle 1", "is": "a saddle", "energy_eV": 0.4, "lengths_Å": {"W112–N118": 3.11, "H119–O105": 2.3, "H102–Cl116": 2.24, "N118–H119": 1.02, "O105–H102": 0.97, "W112–Cl116": 2.43}, "angles_deg": {"H119–N118–W112": 122, "Cl116–W112–N118": 63, "N118–H119–O105": 126, "H102–O105–H119": 71, "O105–H102–Cl116": 174, "W112–Cl116–H102": 96}, "stiff_vibrations_per_cm": [1631, 1650, 3422, 3555, 3575, 3588], "bonded_neighbours_Å": {"H102": "O105 0.97", "O105": "H102 0.97, Si81 1.63", "W112": "O98 1.85, Cl113 2.29, Cl115 2.31, Cl114 2.31, Cl117 2.35, Cl116 2.43", "Cl116": "W112 2.43", "N118": "H121 1.01, H120 1.01, H119 1.02", "H119": "N118 1.02"}, "bader_charges_e": {"H102": 0.66, "O105": -1.48, "W112": 2.6, "Cl116": -0.53, "N118": -1.24, "H119": 0.46}, "gap_eV": {"r²SCAN+rVV10": 1.83, "HSE06-D3(BJ)": 2.68}, "dipole_e_Å": 0.07}, {"state": "intermediate 1", "is": "a minimum", "energy_eV": -0.39, "lengths_Å": {"W112–N118": 2.27, "H119–O105": 2.03, "H102–Cl116": 2.17, "N118–H119": 1.03, "O105–H102": 0.98, "W112–Cl116": 2.56}}, {"state": "intermediate 2", "is": "a minimum", "energy_eV": -0.2, "lengths_Å": {"W112–N118": 2.24, "H119–O105": 1.83, "H102–Cl116": 2.0, "N118–H119": 1.04, "O105–H102": 1.0, "W112–Cl116": 4.7}}, {"state": "saddle 2", "is": "a saddle", "energy_eV": 0.33, "lengths_Å": {"W112–N118": 2.1, "H119–O105": 1.18, "H102–Cl116": 1.51, "N118–H119": 1.34, "O105–H102": 1.28, "W112–Cl116": 4.89}, "angles_deg": {"H119–N118–W112": 116, "Cl116–W112–N118": 67, "N118–H119–O105": 176, "H102–O105–H119": 111, "O105–H102–Cl116": 171, "W112–Cl116–H102": 52}, "imaginary_wavenumber_per_cm": 1115, "stiff_vibrations_per_cm": [1374, 1525, 1554, 3414, 3514], "bonded_neighbours_Å": {"H102": "Cl116 1.51", "O105": "H119 1.18, Si81 1.63", "W112": "O98 1.85, N118 2.10, Cl117 2.24, Cl115 2.30, Cl114 2.31, Cl113 2.31", "Cl116": "H102 1.51", "N118": "H120 1.02, H121 1.02, H119 1.34, W112 2.10", "H119": "O105 1.18, N118 1.34"}, "bader_charges_e": {"H102": 0.52, "O105": -1.42, "W112": 2.66, "Cl116": -0.59, "N118": -1.33, "H119": 0.61}, "gap_eV": {"r²SCAN+rVV10": 1.42, "HSE06-D3(BJ)": 2.12}, "dipole_e_Å": -0.29}, {"state": "the path's end", "is": "a minimum", "energy_eV": -0.37, "lengths_Å": {"W112–N118": 1.93, "H119–O105": 0.97, "H102–Cl116": 1.29, "N118–H119": 2.95, "O105–H102": 3.05, "W112–Cl116": 5.89}, "stiff_vibrations_per_cm": [1540, 2790, 3434, 3566, 3631], "bonded_neighbours_Å": {"H102": "Cl116 1.29", "O105": "H119 0.97, Si81 1.61", "W112": "O98 1.85, N118 1.93, Cl113 2.29, Cl114 2.30, Cl115 2.34, Cl117 2.40", "Cl116": "H102 1.29", "N118": "H120 1.01, H121 1.02, W112 1.93", "H119": "O105 0.97"}, "bader_charges_e": {"H102": 0.32, "O105": -1.46, "W112": 2.67, "Cl116": -0.33, "N118": -1.21, "H119": 0.64}, "gap_eV": {"r²SCAN+rVV10": 2.46, "HSE06-D3(BJ)": 3.33}, "dipole_e_Å": -0.33}, {"state": "the surface after the step", "is": "a minimum", "lengths_Å": {"W112–N118": 1.93, "H119–O105": 0.97, "N118–H119": 2.86}, "stiff_vibrations_per_cm": [1540, 3429, 3566, 3626], "bonded_neighbours_Å": {"O105": "H119 0.97, Si81 1.62", "W112": "O98 1.84, N118 1.93, Cl113 2.29, Cl114 2.29, Cl115 2.34, Cl117 2.42", "N118": "H120 1.01, H121 1.02, W112 1.93", "H119": "O105 0.97"}, "bader_charges_e": {"O105": -1.48, "W112": 2.67, "N118": -1.21, "H119": 0.66}, "gap_eV": {"r²SCAN+rVV10": 2.5, "HSE06-D3(BJ)": 3.37}, "band_edges_from_the_vacuum_eV": {"r²SCAN+rVV10": {"highest_filled": -7.73, "lowest_empty": -5.23}, "HSE06-D3(BJ)": {"highest_filled": -8.35, "lowest_empty": -4.98}}, "dipole_e_Å": -0.21}, {"state": "the leaving gas", "is": "a molecule of HCl", "lengths_Å": {"H102–Cl116": 1.28}, "stiff_vibrations_per_cm": [2971], "bonded_neighbours_Å": {"H102": "Cl116 1.28", "Cl116": "H102 1.28"}, "bader_charges_e": {"H102": 0.3, "Cl116": -0.3}, "homo_lumo_gap_eV": {"r²SCAN+rVV10": 7.8, "HSE06-D3(BJ)": 8.31}}]}, "structures": {"about": "Positions in Å of the reacting groups and the atoms that hold them, with the vacuum along +z. The slab is periodic in its plane, so two bonded atoms may be printed a cell apart. The minima and saddles are r²SCAN+rVV10's.", "the path's start": "Si81 5.11 12.23 12.82; O98 1.20 11.03 13.91; H102 5.61 11.07 14.78; O105 4.86 11.48 14.20; W112 0.93 10.77 15.72; Cl113 0.59 10.39 17.96; Cl114 2.73 9.34 15.81; Cl115 -0.48 9.03 15.22; Cl116 2.32 12.55 16.20; Cl117 -0.87 12.21 15.72; N118 6.64 10.27 15.73; H119 7.04 9.45 15.29; H120 7.42 10.84 16.04; H121 6.16 9.96 16.57", "saddle 1": "Si81 5.12 12.27 12.76; O98 1.35 10.97 13.94; H102 4.20 11.87 14.75; O105 4.87 11.48 14.17; W112 1.09 10.69 15.75; Cl113 1.18 10.43 18.02; Cl114 1.94 8.57 15.44; Cl115 -0.88 9.53 15.45; Cl116 2.49 12.66 15.95; Cl117 -0.52 12.39 15.97; N118 4.00 10.24 16.77; H119 4.80 10.31 16.15; H120 4.15 10.88 17.54; H121 3.95 9.30 17.13", "saddle 2": "Si81 5.12 12.29 12.85; O98 1.29 11.03 13.91; H102 4.62 13.01 14.97; O105 4.82 11.88 14.40; W112 1.33 10.62 15.72; Cl113 1.78 9.81 17.83; Cl114 0.59 8.49 15.25; Cl115 -0.87 11.23 16.07; Cl116 4.38 14.43 15.43; Cl117 2.02 12.63 16.45; N118 3.30 10.08 15.25; H119 4.08 11.06 14.79; H120 3.81 9.68 16.03; H121 3.38 9.41 14.49", "the path's end": "Si81 5.10 12.27 12.80; O98 1.31 11.08 13.85; H102 5.96 14.39 14.46; O105 4.91 11.53 14.22; W112 1.15 10.77 15.66; Cl113 1.29 10.16 17.87; Cl114 -0.46 9.18 15.27; Cl115 -0.59 12.29 16.04; Cl116 5.29 14.96 15.41; Cl117 2.54 12.68 16.08; N118 2.71 9.65 15.46; H119 4.41 12.00 14.91; H120 3.18 9.17 16.22; H121 3.25 9.56 14.60"}, "run_times": ["search for the lowest product with the learned potential PET-MAD and D3(BJ), 2 runs (119 to 121 atoms): 441 to 709 s each on 16 vCPUs (AMD EPYC, Intel Xeon).", "first guesses at the step's saddles with the learned potential PET-MAD and D3(BJ), 2 runs (119 to 121 atoms): 529 to 581 s each on 16 vCPUs (AMD EPYC).", "relaxations with a learned potential, and not DFT, 3 runs (117 to 121 atoms): 32 to 49 s each on one shared H100.", "checks of the proposed structures with the learned potential PET-MAD and D3(BJ), 3 runs (119 to 121 atoms): 53 to 402 s each on 8 vCPUs (AMD EPYC).", "search for the step's paths with the learned potential PET-MAD and D3(BJ) (121 atoms): 6,968 s on 16 vCPUs (AMD EPYC).", "searches for saddles and their ends with a learned potential, and not DFT, 3 runs (121 atoms): 14 to 569 s each on one shared H100.", "single points of a molecule or a capped cluster in HSE06-D3(BJ), ωB97M-V, r²SCAN+rVV10, in a triple-zeta basis, in PySCF, 4 runs (2 to 16 atoms): 7 to 242 s each on 8 vCPUs (AMD EPYC, Intel Xeon).", "single points of a molecule or a capped cluster in HSE06-D3(BJ), ωB97M-V, r²SCAN+rVV10, in a triple-zeta basis, in PySCF, 4 runs (18 atoms): 216 to 263 s each on 16 vCPUs (AMD EPYC, Intel Xeon)."]}